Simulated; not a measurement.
{"formula": "CaYCuSe3", "space_group": "P2_1/m", "property": "electric field gradients and quadrupole couplings", "method": {"name": "r²SCAN", "program": "dft", "known_error": "In our tests on 74 crystals, 83 quadrupole couplings of various elements lay typically 10% from the measured ones, and within 25% four times in five, though small ones can be far off."}, "notes": ["The gradients are for atoms at rest. Vzz is the tensor's principal value of largest size. A coupling is the size of eQVzz/h, for the isotope's tabulated quadrupole moment Q (Stone, IAEA, INDC(NDS)-0833, 2021). A site's number counts its element's sites in the structure's order.", "The remaining notes are on the crystal's structure and ground state.", "r²SCAN puts Cu's and Ag's filled d levels too high, so such a compound's gap is typically 0.6 to 1.1 eV too narrow, and can close."], "caution": "Some of these results are doubtful; see the notes after them.", "structure": {"cell": {"a": 8.258, "b": 3.987, "c": 8.954, "beta": 102.49}, "sites": [["Ca", "2e", 0.1858, 0.25, 0.244], ["Y", "2e", 0.6741, 0.25, 0.1715], ["Cu", "2e", 0.0793, 0.25, 0.58], ["Se", "2e", 0.0904, 0.25, 0.8588], ["Se", "2e", 0.5759, 0.25, 0.8382], ["Se", "2e", 0.7695, 0.25, 0.4923]], "relaxed_in": "r²SCAN", "starting_structure": "a calculated one from the Open Quantum Materials Database"}, "values": {"sites": {"Ca": {"Vzz_1e21_V_per_m2": -1.09, "asymmetry": 0.99, "isotope": "43Ca", "quadrupole_coupling_size_MHz": 1.07, "highest_NQR_line_MHz": 0.206}, "Y": {"Vzz_1e21_V_per_m2": -0.82, "asymmetry": 0.15}, "Cu": {"Vzz_1e21_V_per_m2": 1.24, "asymmetry": 0.37, "Vzz_axis": "at 16° to its shortest bond (to Se)", "isotope": "63Cu", "quadrupole_coupling_size_MHz": 6.6, "highest_NQR_line_MHz": 3.37}, "Se1": {"Vzz_1e21_V_per_m2": 7.84, "asymmetry": 0.13}, "Se2": {"Vzz_1e21_V_per_m2": -2.81, "asymmetry": 0.55}, "Se3": {"Vzz_1e21_V_per_m2": -11.3, "asymmetry": 0.45}}}, "ground_state": {"method": "r²SCAN", "program": "dft", "energy_above_hull_meV_per_atom": 6, "magnetic_order": "none"}, "notes_on_the_results": {"notes": ["By Löwdin's projections, Cu's d orbitals hold 9.81 electrons, and dxy + dx²−y² − (dxz + dyz)/2 − dz² is +0.01, with z along the axis of Vzz. These counts move charge from anions to cations, so they compare only between sites with like neighbours, and to about 0.03 electron. A positive imbalance makes Vzz more positive, but uneven p orbitals, which aren't counted, often outweigh it.", "Where the asymmetry is near 1, Vzz's sign and axis say little.", "The remaining notes are on the crystal's structure and ground state.", "The crystal's relaxation moved far from the starting structure.", "The crystal lies 6 meV per atom above another structure of this formula, one from OQMD in space group Pnma."]}, "run_times": {"this_property": ["r²SCAN single point with electric field gradients (12 atoms, 150 k-points): 33 s on 4 vCPUs (AMD EPYC).", "r²SCAN single point (12 atoms, 150 k-points): 48 s on 4 vCPUs (AMD EPYC).", "Together these used 5.4 vCPU-minutes."]}}